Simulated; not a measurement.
{"formula": "Rb2NaCoH6", "space_group": "Fm-3m", "property": "electric field gradients and quadrupole couplings", "method": {"name": "r²SCAN", "program": "dft", "known_error": "In our tests on 74 crystals, 83 quadrupole couplings of various elements lay typically 10% from the measured ones, and within 25% four times in five, though small ones can be far off."}, "notes": ["The gradients are for atoms at rest. Vzz is the tensor's principal value of largest size. A coupling is the size of eQVzz/h, for the isotope's tabulated quadrupole moment Q (Stone, IAEA, INDC(NDS)-0833, 2021).", "Our tests had no ²H.", "The remaining notes are on the crystal's structure and ground state.", "The gap in r²SCAN is typically 20 to 30% too narrow, by our tests."], "structure": {"cell": {"a": 8.12}, "sites": [["Rb", "8c", 0.25, 0.25, 0.25], ["Na", "4a", 0, 0, 0], ["Co", "4b", 0.5, 0.5, 0.5], ["H", "24e", 0.3055, 0, 0]], "relaxed_in": "r²SCAN", "starting_structure": "a calculated one from the Alexandria database"}, "values": {"sites": {"Rb": {"Vzz_1e21_V_per_m2": 0.0}, "Na": {"Vzz_1e21_V_per_m2": 0.0}, "Co": {"Vzz_1e21_V_per_m2": 0.0}, "H": {"Vzz_1e21_V_per_m2": 1.0, "asymmetry": 0.0, "Vzz_axis": "along ⟨100⟩ (towards a neighbouring Co)", "isotope": "2H", "quadrupole_coupling_size_MHz": 0.069, "highest_NQR_line_MHz": 0.052}}}, "ground_state": {"method": "r²SCAN", "program": "dft", "energy_above_hull_meV_per_atom": 23, "magnetic_order": "none"}, "notes_on_the_results": {"notes": ["Among the atoms of H, Vzz lies along 3 different directions."]}, "run_times": {"this_property": ["r²SCAN single point with electric field gradients (10 atoms, 7×7×7 k-mesh): 4 s on 4 vCPUs (Intel Xeon)."]}}